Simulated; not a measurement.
{"formula": "C4H12F10N2Th2", "space_group": "P2_1/c", "property": "orbital make-up of the electronic states", "method": {"name": "r²SCAN+rVV10, with Löwdin's projections of the states", "program": "our DFT code", "known_error": "In our tests on 61 crystals, our DFT code and VASP agreed within 0.05 eV on a centre and 1 point on a share nine times in ten, but another choice of orbitals often changes a share by 10 to 60% of itself, and typically moves a centre by 0.1 eV, or by 0.3 for an early metal's d and 0.7 for a metal's p."}, "notes": ["Our DFT code projects the states on free atoms' orbitals, made orthogonal by Löwdin's method, and our own script averages over energy, so counts and shares are approximate.", "A shell's centre is the mean energy of the middle 80% of its filled states, over all its element's atoms, and its marks are the means around their 10% and 90% points. Its count includes its share of the bonds, so a formally empty shell has one too.", "What a shell has below the lowest energy that is counted, as in the 2s bands of N, O and F, is left out, so its count can be short.", "Energies are from the valence-band top, and states are counted down to −12 eV. A shell may have gaps between its marks, so its centre is a mean and needn't be a level. Weight in a distant band can pull a mark far out, and the centre too.", "The shares of the highest filled and the lowest empty state are means over any states that are degenerate with them. Those within 0.3 eV can differ, since a flatter band nearby can outweigh that state.", "In reality the 5f states of Th are much changed by spin–orbit coupling and by correlation, which are left out, so their figures are only a rough guide.", "The rest of the states lies in shells that aren't named, such as most elements' outer s, or in no orbital, as between the atoms. Most metals' empty p shells aren't projected on, so their neighbours' counts and shares take in part of that weight.", "The d shell of Th is wide enough to take in part of the neighbours' states, so its weight in the filled states can be too high.", "The f shell of Th is empty in the free atom, so its count is mixed in from other states, and its weight in the filled states depends much on the projection.", "r²SCAN puts the empty f levels of Th too low, so their share of the lowest empty states can be too high.", "These states are calculated without spin–orbit coupling, which would split Th 5f and Th 6d.", "The remaining notes are on the crystal's structure and ground state.", "The gap in r²SCAN+rVV10 is typically 20 to 30% too narrow, by our tests.", "With spin–orbit coupling a gap in r²SCAN+rVV10 is usually too narrow, so it needn't be nearer the real one than the gap without."], "caution": "The crystal's structure or ground state is in some doubt; see the notes after the results.", "structure": {"cell": {"a": 8.835, "b": 7.208, "c": 8.928, "beta": 104.89}, "sites": [["N", "4e", 0.0822, 0.1627, 0.071], ["H", "4e", 0.0061, 0.7389, 0.9657], ["H", "4e", -0.0023, 0.0869, 0.2639], ["H", "4e", 0.1295, 0.5727, 0.7124], ["H", "4e", 0.149, 0.1921, 0.864], ["H", "4e", 0.184, 0.2274, 0.133], ["H", "4e", 0.2117, 0.513, 0.4636], ["Th", "4e", 0.4289, 0.6466, 0.1544], ["C", "4e", 0.0303, 0.0188, 0.1677], ["C", "4e", 0.1126, 0.0801, 0.9281], ["F", "4e", 0.1631, 0.6443, 0.0816], ["F", "4e", 0.3492, 0.1539, 0.7377], ["F", "4e", 0.3624, 0.0777, 0.4555], ["F", "4e", 0.3753, 0.5342, 0.676], ["F", "4e", 0.388, 0.7038, 0.4031]], "relaxed_in": "r²SCAN+rVV10", "starting_structure": "a measured one from the Crystallography Open Database"}, "values": {"filled_shells": {"N 2p": {"electrons_per_atom": 3.8, "centre_eV": -5.54, "lower_mark_eV": -9.3, "upper_mark_eV": -1.4}, "H 1s": {"electrons_per_atom": 0.6, "centre_eV": -4.4, "lower_mark_eV": -9.5, "upper_mark_eV": -1.1}, "Th 6d": {"electrons_per_atom": 1.1, "centre_eV": -2.49, "lower_mark_eV": -3.2, "upper_mark_eV": -1.3}, "Th 5f": {"electrons_per_atom": 0.5, "centre_eV": -1.6, "lower_mark_eV": -2.7, "upper_mark_eV": -0.7}, "C 2p": {"electrons_per_atom": 3.0, "centre_eV": -3.49, "lower_mark_eV": -7.7, "upper_mark_eV": -0.9}, "F 2p": {"electrons_per_atom": 5.5, "centre_eV": -1.37, "lower_mark_eV": -2.8, "upper_mark_eV": -0.4}}, "shares_within_0.3_eV_of_the_valence_band_top_percent": {"F 2p": 76, "C 2p": 10, "H 1s": 7, "N 2p": 4, "Th 5f": 1, "the rest": 2}, "shares_within_0.3_eV_of_the_conduction_band_bottom_percent": {"Th 5f": 93, "Th 6d": 3, "F 2p": 3, "the rest": 1}, "shares_of_the_highest_filled_state_percent": {"F 2p": 59, "C 2p": 18, "H 1s": 12, "N 2p": 6, "the rest": 3}, "shares_of_the_lowest_empty_state_percent": {"Th 5f": 92, "Th 6d": 4, "F 2p": 2, "H 1s": 1, "the rest": 1}}, "ground_state": {"method": "r²SCAN+rVV10", "program": "our DFT code", "energy_above_hull_meV_per_atom": 47, "magnetic_order": "none"}, "notes_on_the_results": {"notes": ["The remaining notes are on the crystal's structure and ground state.", "The ground state's band edges weren't searched for again with spin–orbit coupling, so its gap with that may be too wide."]}, "run_times": {"this_property": ["Our DFT code, r²SCAN+rVV10 single point with density of states (60 atoms, 36 k-points, 392-point k-mesh for the density of states): 1.9 min on 16 vCPUs (AMD EPYC)."]}}